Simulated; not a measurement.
{"step": "Co(CH3C(O)CHC(CH2)O)(acac)2* → Co(acac)2* + CH3C(O)CHC(CH2)O*", "abbreviations": {"acac": "acetylacetonate, C5H7O2"}, "face": "Co(0001)", "about": "Part of a network of reactions for the thermal atomic layer deposition of Co on itself. The slab was cut from the crystal at rev-vdW-DF2's lattice (a = 2.478, c = 4.003 Å), and is 6.0 Å thick, with its lowest 50% of atoms held. It's a magnet in rev-vdW-DF2, with up to 1.7 μB on an atom, and the learned potentials that proposed its structures take no spin. In rev-vdW-DF2's tests of this slab with Cl, CO and an adatom, a finer k-mesh than the energies' moved an energy of adsorption by up to 0.02 eV (1.2%), a wider cell (where the site was the same) by 0.01 eV (0.7%), and more held layers by 0.02 eV (0.9%), where the percentages are of those energies' mean size. r²SCAN+rVV10 makes the clean slab a stronger magnet than rev-vdW-DF2 does (1.80 μB an atom against 1.67), and can stand apart on it: counted from CH₄ and H₂, it puts a C atom 0.67 eV higher, against at most 0.13 on the pure metals without spin.", "method": "Plane-wave PAW DFT in our DFT code. rev-vdW-DF2 made the structures and vibrations, from starts that learned potentials proposed, and r²SCAN+rVV10, optB88-vdW and RPBE are single points on those structures. optB88-vdW is close kin to rev-vdW-DF2, so their agreement shows little, and RPBE has no dispersion, so it binds large fragments too weakly. A star marks what is adsorbed. Each fragment is alone in its cell on a clean face, where a film that grows is crowded and rough. Energies are electronic, with no zero-point energy unless they say so. The slab is Co100, with its lowest 50 atoms held, in a cell of 1.33 nm² by 25 Å, with a dipole correction. Its k-mesh is 2×2 shifted for structures and 2×2 shifted for energies, which are extrapolated from a Gaussian smearing of 0.2 eV. Each energy had a search for lower electronic states. rev-vdW-DF2's also tested for a magnet, and the other methods have spin only where it found one. Wavenumbers are with the slab held still, so by the reduced mass the stretch of a bond to one of its atoms is too low, by up to about half where that atom is much the lighter. Reactants and products are each at their lowest found, and apart, from runs that aren't among those timed here. For a metal complex that any cycle doses, a whole silane, H2, O2, O3 and N2O, that is only among the forms in which it lands from the gas. Atoms count as bonded within 1.22 times the sum of their covalent radii plus 0.1 Å, and hollows of different stacking aren't told apart.", "search": "The learned potential PET-MAD began 32 scans, and refined the lowest, which it also tried at 24 other places. Another learned potential climbed from 32 copies of the lowest tops. DFT tried 3 of the lowest paths, and a lower one may exist. Moves between sites and conformers are taken to be faster than the step. One calculator jumped between all these structures, which is the likely cause of any warning on its trajectory's energy.", "known_errors": ["Against 15 barriers of small molecules on Ru, Rh, Ir and NiAl, derived from measurements (three are those of functionals that match molecular beams, one of them RPBE), the mean absolute error was 0.41 eV (46% of the mean size) in rev-vdW-DF2, 0.50 (55%) in r²SCAN+rVV10, 0.35 (39%) in optB88-vdW and 0.16 (18%) in RPBE. On average rev-vdW-DF2 put the 7 from the gas 0.56 eV (77%) too low, the 5 splittings on the surface 0.29 eV (31%) too low and the 3 recombinations 0.28 eV (22%) too high. In rev-vdW-DF2, 29 differences between them of over 0.2 eV (0.87 on average) were 58% off, and 86% had the right sign. So rev-vdW-DF2 missed our pass mark (0.2 eV and 25%, with differences under 50% off and 85% right in sign). RPBE met it. Trends between faces are barely tested. No measured case had a halogen, a precursor or a large ligand, or was on Mo or a silicide.", "In all 26 whole reactions that were checked against tabulated enthalpies (of metal halides, carbonyls and RuO₄), all four methods put the way from the gaseous precursor to the film too far uphill, by a mean 1.6 to 1.9 eV a molecule (47% to 57% of the mean size). Their spread doesn't show this error, and how it's shared among the steps is unknown.", "A random 162 steps were searched again on PET-MAD alone, about three times as hard and from another seed. In rev-vdW-DF2 its top was over 0.1 eV lower (about 14% of a typical barrier) in 24, and that much higher in 11. Only 10 of the lower ones were converged saddles that lead to the products, and those were at most 0.5 eV lower.", "As a test of the program alone, VASP made r²SCAN+rVV10 single points on the same structures for 1099 steps of smaller fragments without spin. Its barriers differed from our DFT code's by a mean 0.004 eV (0.6% of their mean size), and by at most 0.03."], "outcome": "On the lowest proposed path DFT couldn't converge this step's saddle, so the barrier is only an estimate, which may be too high or too low. The top is no stationary point: DFT relaxed it with its reacting coordinates held where PET-MAD's path was highest, and with springs on any other bond within the adsorbate that was about to part. Its distances from the slab were held too, as a first relaxation slid away from that point or was otherwise unsound. ", "reaction_energy_eV": {"rev-vdW-DF2": -0.42, "r²SCAN+rVV10": 0.22, "optB88-vdW": -0.22, "RPBE": 0.19, "range": "0.64 eV, 244% of their mean size (0.64 eV without RPBE)", "signs": "differ"}, "in_rev-vdW-DF2": {"apart": {"Co(CH3C(O)CHC(CH2)O)(acac)2*": "Co to 3 Co; C to 1 Co (×5); O to 1 Co (×3); O to 2 Co (×2); C to 2 Co", "Co(acac)2*": "Co to 2 Co; C to 1 Co (×5); O to 1 Co (×3)", "CH3C(O)CHC(CH2)O*": "C to 2 Co; C to 1 Co (×3); O to 2 Co (×2)"}, "at_the_top": {"bonds_to_the_slab_Å": {"Co1–Co(s)": [2.38, 2.53], "C2–Co(s)": [2.01], "C5–Co(s)": [2.0], "O6–Co(s)": [1.94, 2.0], "C7–Co(s)": [2.04], "C9–Co(s)": [1.95], "O14–Co(s)": [1.97, 2.04, 2.07], "C19–Co(s)": [1.97], "O20–Co(s)": [1.97], "C21–Co(s)": [2.03], "C23–Co(s)": [1.95], "O28–Co(s)": [1.92], "O42–Co(s)": [2.0]}, "own_bonds_Å": {"C2–C5": 1.46, "C5–O6": 1.37, "C5–C7": 1.44, "C7–C9": 1.46, "C9–C10": 1.5, "C9–O14": 1.38, "C15–C19": 1.51, "Co1–O20": 1.88, "C19–O20": 1.38, "C19–C21": 1.46, "C21–C23": 1.47, "C23–C24": 1.51, "Co1–O28": 1.93, "C23–O28": 1.39, "C29–C33": 1.51, "Co1–O34": 1.87, "C33–O34": 1.28, "C33–C35": 1.41, "C35–C37": 1.39, "C37–C38": 1.48, "Co1–O42": 1.88, "C37–O42": 1.31}, "bader_charge_e": -2.38, "bader_charges_e": {"Co1": 0.97, "C2": -0.16, "C5": 0.46, "O6": -1.05, "C7": -0.13, "C9": 0.43, "C10": 0.03, "O14": -1.06, "C15": 0.03, "C19": 0.43, "O20": -1.03, "C21": -0.16, "C23": 0.39, "C24": 0.03, "O28": -1.04, "C29": 0.01, "C33": 0.76, "O34": -1.08, "C35": -0.04, "C37": 0.65, "C38": -0.01, "O42": -1.11}, "work_function_eV": {"clean": 5.22, "with_it": 3.57}, "d_band_centre_of_the_bonded_atoms_when_clean_eV": -1.39, "moment_of_the_cell_μB": {"clean": 165.6, "with_it": 163.03}, "largest_move_of_a_slab_atom_Å": 0.24}}, "notes": ["Whatever has over nine atoms other than H is in a wider cell than the rest. Each energy is taken against its own cell's clean slab."], "doubts": ["Some of these results are doubtful; see the notes after them."], "notes_on_the_results": {"doubts": ["Co(CH3C(O)CHC(CH2)O)(acac)2* changes the cell's moment by +0.5 μB in rev-vdW-DF2, but by +3.3 in r²SCAN+rVV10, so their magnetic states may differ.", "Co(acac)2* changes the cell's moment by -1.5 μB in rev-vdW-DF2, but by +0.7 in r²SCAN+rVV10, so their magnetic states may differ.", "The top changes the cell's moment by -2.6 μB in rev-vdW-DF2, but by +2.9 in r²SCAN+rVV10, so their magnetic states may differ."]}, "run_times": ["a search for a fragment's poses with the learned potential PET-MAD (142 atoms): 3,604 s on 16 vCPUs (Intel Xeon).", "a search for a step's saddles with the learned potential PET-MAD (142 atoms): 4,022 s on 16 vCPUs (AMD EPYC).", "rev-vdW-DF2 search for a saddle and its ends in our DFT code, with the learned potential PET-MAD choosing the steps, 3 runs (142 atoms): 923 to 10,283 s each on 16 vCPUs (AMD EPYC, Intel Xeon).", "rev-vdW-DF2 relaxation of a slab in our DFT code (100 atoms): 225 s on 16 vCPUs (AMD EPYC).", "rev-vdW-DF2 single point on a slab in our DFT code, with a search for lower electronic states, 3 runs (100 to 142 atoms): 369 to 685 s each on 16 vCPUs (Intel Xeon).", "r²SCAN+rVV10 single point on a slab in our DFT code, with a search for lower electronic states, 2 runs (100 to 142 atoms): 836 to 3,695 s each on 16 vCPUs (Intel Xeon).", "optB88-vdW single point on a slab in our DFT code, with a search for lower electronic states, 2 runs (100 to 142 atoms): 289 to 691 s each on 16 vCPUs (AMD EPYC, Intel Xeon).", "RPBE single point on a slab in our DFT code, with a search for lower electronic states, 2 runs (100 to 142 atoms): 297 to 535 s each on 16 vCPUs (AMD EPYC).", "searches for saddles and their ends with a learned potential, and not DFT (142 atoms): 49 s on one shared H100.", "rev-vdW-DF2 relaxation of a held top in our DFT code, with the learned potential PET-MAD choosing the steps, 2 runs (142 atoms): 408 to 625 s each on 16 vCPUs (AMD EPYC, Intel Xeon).", "rev-vdW-DF2 force constants of an adsorbate by finite differences in our DFT code, 7 runs (142 atoms): 1,868 to 9,405 s each on 16 vCPUs (AMD EPYC, Intel Xeon)."]}